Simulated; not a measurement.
{"formula": "GeVTe6", "space_group": "C2/m", "property": "band gap", "method": {"name": "HSE06, without phonons or spin–orbit coupling, but for the values that name the coupling", "program": "dft", "known_error": "In our tests on 44 magnetic insulators of 3d metals, HSE06 missed the measured gap, mostly an edge of absorption, by 0.7 eV on average, and was usually too wide."}, "notes": ["HSE06's band edges were sought on its k-mesh, at points where the ground state's bands lie at or near their edges, and where its own levels pointed to a narrower gap. So a place that symmetry doesn't fix is usually taken from those bands, and is only rough.", "HSE06 can open a false gap in a magnetic chalcogenide, pnictide or intermetallic compound of V, Cr, Fe, Co or Ni that is really a metal, or make a real gap far too wide: in one of our tests three times the measured one.", "That is with the moments along c, and is only an estimate, since a magnet's band edges may be other states in the two methods.", "Coordinates of k are in the reciprocal axes of the conventional cell.", "The remaining notes are on the crystal's structure and ground state.", "r²SCAN+rVV10 can choose the wrong magnetic order, or give one to a crystal that really has none."], "caution": "The crystal's structure or ground state is in some doubt; see the notes after the results.", "structure": {"cell": {"a": 14.208, "b": 3.934, "c": 17.427, "beta": 105.24}, "sites": [["Ge", "4i", 0.221, 0, 0.4054], ["V", "4i", 0.2339, 0, 0.2602], ["Te", "4i", 0.0917, 0, 0.1165], ["Te", "4i", 0.1285, 0, 0.6526], ["Te", "4i", 0.1809, 0, 0.8159], ["Te", "4i", 0.3449, 0, 0.9828], ["Te", "4i", 0.3755, 0, 0.5379], ["Te", "4i", 0.4103, 0, 0.7457]], "relaxed_in": "r²SCAN+rVV10", "starting_structure": "a calculated one from the Open Quantum Materials Database"}, "values": {"band_gap_eV": 0.38, "gap_type": "indirect", "valence_top_at": "zone-boundary point k = (0, 0, 0.5)", "conduction_bottom_at": "near k = (1, 0.2, −0.5)", "least_direct_gap_eV": 0.64, "least_direct_gap_at": "zone-boundary point k = (0, 0, 0.5)", "band_gap_with_spin_orbit_eV": 0.32}, "ground_state": {"method": "r²SCAN+rVV10", "program": "dft", "energy_above_hull_meV_per_atom": 30, "band_gap_eV": 0.22, "band_gap_with_spin_orbit_eV": 0.16, "magnetic_order": "antiferromagnetic"}, "notes_on_the_results": {"notes": ["The gap with spin–orbit coupling is HSE06's, less the 0.06 eV that the coupling takes from the gap in r²SCAN+rVV10 on this structure.", "The coupling changes the ground state's gap, and its direct gaps on average, by so little that the bands are taken not to be inverted by it.", "The remaining notes are on the crystal's structure and ground state.", "In rougher runs, whose k-points may differ, another magnetic order has nearly the lowest one's energy, and a gap in r²SCAN+rVV10 that is about 0.3 eV narrower.", "Calculated moments can open a gap as narrow as this crystal's in one that is really a metal, as r²SCAN's do in TaSe₂, though a real gap may also be wider."]}, "run_times": {"this_property": ["HSE06 single point with band energies, 2 runs (16 atoms, 24 k-points, spin-polarised): 3.3 min (bands at 5 k-points) and 6.5 min (bands at 10 k-points) on 16 vCPUs (AMD EPYC).", "PBEsol+U single point, 5 runs (16 atoms, 12 k-points, spin-polarised): 19 to 34 s each on 4 vCPUs (AMD EPYC), summing to 2.0 min.", "PBEsol+U search for the lowest filling of the orbitals (16 atoms, 12 k-points, spin-polarised, light settings): 31 s on 4 vCPUs (AMD EPYC).", "HSE06 single point (16 atoms, 24 k-points, spin-polarised): 14 min on 16 vCPUs (AMD EPYC).", "Together these used 6.4 vCPU-hours."]}}